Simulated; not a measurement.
{"series": "Capture at the levels of La_Hf–Nb_Hf in monoclinic HfO₂", "what_changes": "the charge", "about": "These values are gathered from the members' own records, and the series may have further members that aren't given here. A pair of members is compared in the methods that have both. The methods disagree on it if two put it in opposite orders, each by more than any stated margin, and it's otherwise too close to tell if one is within that margin. Signs are counted likewise. A percentage is null where the mean size is within the margin. Agreement between methods doesn't show that they're right.", "quantities": [{"quantity": "the level above the valence band, in eV", "methods_and_checks": ["DFT, in supercells of 120 to 224 sites, with the screened hybrid HSE06, r²SCAN with 1/ε∞ of exact exchange (DD-r²SCAN), the middle-range hybrid HISS and plain r²SCAN. Each has its own band edges and its own curves, along the line between the two charges' minima. A small v is a vacancy. HSE06's levels passed their lab check, missing 55 measured ones, mostly in Si, Ge and GaN, by 0.13 eV on average (10% of the gap), while HISS's and r²SCAN's failed it. HSE06's differences within a host missed by 0.14 eV, nearly their own mean size, its only three in oxides were about 0.4 eV too shallow, and no gate oxide or silicon nitride was checked."], "members": [{"member": "(+2/+1)", "note": "Its own record has further notes.", "HSE06": 0.24, "DD-r²SCAN": 0.73, "HISS": 0.75}, {"member": "(+1/0)", "HSE06": 0.62, "DD-r²SCAN": 1.06, "HISS": 1.04, "r²SCAN": 0.01}, {"member": "(0/-1)", "HSE06": 4.02, "DD-r²SCAN": 4.37, "HISS": 4.41, "r²SCAN": 3.36}, {"member": "(-1/-2)", "note": "Its own record has further notes.", "HSE06": 4.78, "DD-r²SCAN": 5.13, "HISS": 5.32, "r²SCAN": 3.99}], "agreement": {"margin": 0.03, "all methods": {"on_each_member's_sign": {"agree": 3, "disagree": 0}, "on_each_pair's_order": {"agree": 6, "disagree": 0}}, "DD-r²SCAN against HSE06": {"on_each_member's_sign": {"agree": 4, "disagree": 0}, "on_each_pair's_order": {"agree": 6, "disagree": 0}, "mean_difference": 0.408, "mean_absolute_difference_as_percent_of_the_mean_size": 16.9, "mean_absolute_difference_in_changes_between_members_as_percent_of_their_mean_size": 3.0}, "HISS against HSE06": {"on_each_member's_sign": {"agree": 4, "disagree": 0}, "on_each_pair's_order": {"agree": 6, "disagree": 0}, "mean_difference": 0.465, "mean_absolute_difference_as_percent_of_the_mean_size": 19.3, "mean_absolute_difference_in_changes_between_members_as_percent_of_their_mean_size": 3.2}, "r²SCAN against HSE06": {"on_each_member's_sign": {"disagree": 0}, "on_each_pair's_order": {"agree": 3, "disagree": 0}, "mean_difference": -0.687, "mean_absolute_difference_as_percent_of_the_mean_size": 21.9, "mean_absolute_difference_in_changes_between_members_as_percent_of_their_mean_size": 4.3}}}, {"quantity": "the mean of the two charges' relaxation energies, in eV", "methods_and_checks": ["DFT, in supercells of 120 to 224 sites, with the screened hybrid HSE06, r²SCAN with 1/ε∞ of exact exchange (DD-r²SCAN), the middle-range hybrid HISS and plain r²SCAN. Each has its own band edges and its own curves, along the line between the two charges' minima. A small v is a vacancy. These missed their lab check: 20 in HSE06, mostly in GaN, were too large by 0.17 eV on average (53% of their mean), as an offset and not a factor, though changes within a host were good to 28%."], "members": [{"member": "(+2/+1)", "note": "Its own record has further notes. HSE06's, DD-r²SCAN's and HISS's rest on an extended curve.", "HSE06": 1.16, "DD-r²SCAN": 1.24, "HISS": 1.41}, {"member": "(+1/0)", "note": "HSE06's, DD-r²SCAN's and r²SCAN's rest on an extended curve.", "HSE06": 1.34, "DD-r²SCAN": 1.44, "HISS": 1.53}, {"member": "(0/-1)", "HSE06": 0.95, "HISS": 1.04, "r²SCAN": 0.86}, {"member": "(-1/-2)", "note": "Its own record has further notes.", "HSE06": 0.88, "DD-r²SCAN": 0.93, "HISS": 0.98, "r²SCAN": 0.78}]}, {"quantity": "the classical barrier to capturing an electron, in eV, where the level is in the gap and the curves give one under 2.5", "methods_and_checks": ["DFT, in supercells of 120 to 224 sites, with the screened hybrid HSE06, r²SCAN with 1/ε∞ of exact exchange (DD-r²SCAN), the middle-range hybrid HISS and plain r²SCAN. Each has its own band edges and its own curves, along the line between the two charges' minima. A small v is a vacancy. These missed their lab check: half of 16 in HSE06 were 0.12 to 2.3 eV where the measured activation energy is under 0.09, so a high one doesn't show that the real capture is slow."], "members": [{"member": "(+2/+1)", "note": "Its own record has further notes. HSE06's is over 2.5."}, {"member": "(+1/0)", "note": "DD-r²SCAN's rests on an extended curve."}, {"member": "(0/-1)", "note": "DD-r²SCAN's, HISS's and r²SCAN's rest on an extended curve.", "r²SCAN": 0.04}, {"member": "(-1/-2)", "note": "Its own record has further notes.", "HSE06": 0.0, "DD-r²SCAN": 0.08, "HISS": 0.02, "r²SCAN": 0.01}]}, {"quantity": "the classical barrier to capturing a hole, in eV, where the level is in the gap and the curves give one under 2.5", "methods_and_checks": ["DFT, in supercells of 120 to 224 sites, with the screened hybrid HSE06, r²SCAN with 1/ε∞ of exact exchange (DD-r²SCAN), the middle-range hybrid HISS and plain r²SCAN. Each has its own band edges and its own curves, along the line between the two charges' minima. A small v is a vacancy. These missed their lab check: half of 16 in HSE06 were 0.12 to 2.3 eV where the measured activation energy is under 0.09, so a high one doesn't show that the real capture is slow."], "members": [{"member": "(+2/+1)", "note": "Its own record has further notes. HSE06's, DD-r²SCAN's and HISS's rest on an extended curve.", "DD-r²SCAN": 0.04, "HISS": 0.07}, {"member": "(+1/0)", "note": "HSE06's, DD-r²SCAN's and r²SCAN's rest on an extended curve.", "HSE06": 0.07, "DD-r²SCAN": 0.01, "HISS": 0.02}, {"member": "(0/-1)", "note": "HSE06's is over 2.5."}, {"member": "(-1/-2)", "note": "Its own record has further notes. HSE06's is over 2.5."}]}]}